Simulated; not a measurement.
{"formula": "K5TaO5", "space_group": "C2/c", "property": "relaxed structure and formation energy", "method": {"name": "r²SCAN", "program": "our DFT code", "known_error": "On oxides and halides in our tests, it missed measured formation enthalpies by 0.07 eV per atom and volumes by 1% on average. Its competing phases and elements may have used any of our builds. Put on one zero, their energies agreed within 0.13 meV per atom in nine of ten, but about one magnetic run in fifty ended in another state."}, "notes": ["A learned potential took the relaxation's first steps, and DFT finished it. No distortion of lower symmetry was looked for, except any that an order of spins or orbitals brings, so the crystal may be unstable against one.", "The values with spin–orbit coupling rest on a further run, with no atom moved. All the others leave it out.", "The hull is built from a list of measured and predicted phases of these elements, in the same method. Most of those were relaxed by a learned potential and then loosely by DFT, which in a few left the potential's cell as it was.", "In our tests the cohesive energies of 22 transition metals missed by 0.4 eV per atom on average, and a compound carries its elements' errors in proportion.", "A label such as K1 counts that element's sites, in the structure's order.", "The formation energy is relative to bcc K, bcc Ta and O₂ molecules.", "In a wide-gap oxide of Ti, V, Nb, Ta, Mo or W, the gap in r²SCAN is typically 0 to 15% below the measured edge of absorption, by our tests."], "structure": {"cell": {"a": 6.88, "b": 11.465, "c": 10.866, "beta": 108.07}, "sites": [["K", "4e", 0, 0.0641, 0.25], ["K", "8f", 0.108, 0.138, 0.5433], ["K", "8f", 0.1274, 0.404, 0.0948], ["Ta", "4e", 0, 0.652, 0.25], ["O", "4e", 0, 0.8195, 0.25], ["O", "8f", 0.1539, 0.3508, 0.6205], ["O", "8f", 0.2179, 0.4327, 0.8714]], "relaxed_in": "r²SCAN", "before_relaxation": {"source": "a calculated one from the Open Quantum Materials Database", "space_group": "C2/c", "cell": {"a": 6.915, "b": 11.25, "c": 10.926, "beta": 107.72}, "sites": [["K", "4e", 0, 0.0714, 0.25], ["K", "8f", 0.1138, 0.134, 0.5447], ["K", "8f", 0.1302, 0.3982, 0.0933], ["Ta", "4e", 0, 0.6564, 0.25], ["O", "4e", 0, 0.8272, 0.25], ["O", "8f", 0.1533, 0.3506, 0.6195], ["O", "8f", 0.2248, 0.4236, 0.8741]]}}, "values": {"formation_energy_eV_per_atom": -2.134, "energy_above_hull_meV_per_atom": 0, "cohesive_energy_eV_per_atom": 4.53, "band_gap_eV": 3.18, "gap_is_direct": false, "least_direct_gap_eV": 3.19, "density_g_per_cm3": 3.72, "volume_Å3_per_atom": 18.52, "magnetic_order": "none", "formation_energy_with_spin_orbit_eV_per_atom": -2.133, "band_gap_with_spin_orbit_eV": 3.18, "least_direct_gap_with_spin_orbit_eV": 3.2, "dimensions_of_bonding": 3, "is_polar": false, "nearest_neighbours_Å": {"Ta–O": 1.92, "K–O": 2.55}, "neighbours": {"K1": "5 O (2 at 2.55, 2 at 2.66 and 1 at 2.80 Å)", "K2": "5 O at 2.57 to 2.87 Å", "K3": "6 O at 2.60 to 3.43 Å and 2 K at 3.15 and 3.18 Å [1 more O at 3.99 Å]", "Ta": "5 O (3 at 1.92 and 2 at 2.01 Å) [TaO₅ trigonal bipyramid]", "O1 and O2": "1 Ta at 1.92 to 2.01 Å and 5 K at 2.55 to 2.83 Å", "O3": "1 Ta at 1.92 Å and 6 K at 2.66 to 3.43 Å"}, "shortest_distances_of_other_pairs_Å": {"K–Ta": 3.53}, "lowest_mixture_of_other_formulas": [{"formula": "K3TaO4", "space_group": "P-1", "share_of_atoms": 0.727, "formation_energy_eV_per_atom": -2.459, "structure_is_by_analogy": true}, {"formula": "K2O", "space_group": "Fm-3m", "share_of_atoms": 0.273, "formation_energy_eV_per_atom": -1.167, "structure_is_from": "the Materials Project"}], "energy_above_that_mixture_meV_per_atom": -27}, "notes_on_the_results": {"notes": ["An estimate puts this formula's other structure higher. It rests on a stored DFT result in ABINIT's r²SCAN, shifted by a fit to the scale of our DFT code's r²SCAN. Only the shift depends on a structure that a learned potential relaxed. The nearest is in space group C2/m, and is estimated to lie about 170 meV per atom higher.", "The relaxed crystal is itself among the listed phases, one built by analogy with a form of Na₅TaO₅.", "No moments survive from a start with parallel spins.", "The band gap is indirect, from a point near k = (0.55, 0.02, −0.58) to Γ. The least direct gap lies at Γ. Here k is in the reciprocal axes of the conventional cell."]}, "run_times": {"relaxation_and_ground_state": ["The learned potential PET-MAD, first guess at the structure, which DFT may not use (22 atoms): 13 s on 4 vCPUs (AMD EPYC).", "Our DFT code, r²SCAN single point, 2 runs (22 atoms): 18 s (18 k-points) and 36 s (24 k-points, spin-polarised) on 4 vCPUs (Intel Xeon).", "Our DFT code, r²SCAN single point (22 atoms, 96 k-points): 9 s on 16 vCPUs (AMD EPYC).", "Our DFT code, r²SCAN relaxation (22 atoms, 24 k-points, 5 steps): 7 s on 16 vCPUs (AMD EPYC).", "Our DFT code, r²SCAN single point with band energies, 2 runs (22 atoms, 24 k-points): 12 s (bands at 77 k-points) and 22 s (bands at 29 k-points) on 16 vCPUs.", "Our DFT code, r²SCAN+SOC single point with band energies (22 atoms, 18 k-points, bands at 11 k-points): 15 s on 16 vCPUs (AMD EPYC).", "Together these used 22 vCPU-minutes."]}}